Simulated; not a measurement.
{"formula": "SrAl2O4", "space_group": "Ama2", "property": "elastic stiffness", "method": {"name": "r²SCAN, from the stresses under small strains with the atoms relaxed, at 0 K", "program": "dft", "known_error": "In our tests of r²SCAN on semiconductors and insulators without moments, the bulk modulus was typically 6% from the measured one (167 crystals), and the shear modulus 4%, mostly too high (57)."}, "notes": ["The remaining notes are on the crystal's structure and ground state.", "The gap in r²SCAN is typically 20 to 30% too narrow, by our tests."], "caution": "Some of these results are doubtful; see the notes after them.", "structure": {"cell": {"a": 8.49, "b": 8.859, "c": 5.127}, "sites": [["Sr", "4b", 0.25, 0.0043, 0], ["Al", "8c", 0.054, 0.1744, 0.4664], ["O", "4a", 0, 0, 0.3334], ["O", "4b", 0.25, 0.2033, 0.3744], ["O", "8c", 0.0449, 0.1774, 0.8085]], "relaxed_in": "r²SCAN", "starting_structure": "a calculated one from the Open Quantum Materials Database"}, "values": {"bulk_modulus_GPa": null, "shear_modulus_GPa": null, "young_modulus_GPa": null, "poisson_ratio": null, "elastically_stable": null, "elastic_constants_GPa": null, "density_g_per_cm3": 3.54}, "ground_state": {"method": "r²SCAN", "program": "dft", "energy_above_hull_meV_per_atom": 15, "magnetic_order": "none"}, "notes_on_the_results": {"notes": ["A strain of about 1% moves atoms by up to 0.26 Å, too far for the stresses to be taken as linear in it, so there are no reliable elastic constants. The crystal is very soft along that motion, or unstable. Atoms of the site O3, counting that element's sites in the structure's order, move furthest, one of them roughly along [110], under the strain ε₂ = −1%, ε₅ = +1.5% (x along a and y in the plane of a and b).", "A linear fit to the stresses all the same gives, in GPa, C₁₁ = 162, C₁₂ = 51.5, C₁₃ = 38.6, C₂₂ = 171, C₂₃ = 64.2, C₃₃ = 160, C₄₄ = 41.0, C₅₅ = −24.8, C₆₆ = 46.0 (atoms relaxed under strains of about 1%, x along a and y in the plane of a and b). By those the crystal would be mechanically unstable, but such a fit can't show that it is. These numbers may be far off, and don't count as results.", "The remaining notes are on the crystal's structure and ground state.", "The crystal lies 15 meV per atom above another structure of this formula, a measured one (COD 2002284) in space group P2_1."]}, "run_times": {"this_property": ["r²SCAN relaxation in a fixed cell for the elastic constants, 6 runs (14 atoms, 108 k-points): from 12 s (4 steps) to 26 s (6 steps) on 16 vCPUs (AMD EPYC), summing to 98 s."]}}